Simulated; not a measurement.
{"formula": "Ag3Bi8S13", "space_group": "C2/m", "property": "orbital make-up of the electronic states", "method": {"name": "r²SCAN+rVV10, with Löwdin's projections of the states", "program": "our DFT code", "known_error": "In our tests on 61 crystals, our DFT code and VASP agreed within 0.05 eV on a centre and 1 point on a share nine times in ten, but another choice of orbitals often changes a share by 10 to 60% of itself, and typically moves a centre by 0.1 eV, or by 0.3 for an early metal's d and 0.7 for a metal's p."}, "notes": ["Our DFT code projects the states on free atoms' orbitals, made orthogonal by Löwdin's method, and our own script averages over energy, so counts and shares are approximate.", "A shell's centre is the mean energy of the middle 80% of its filled states, over all its element's atoms, and its marks are the means around their 10% and 90% points. Its count includes its share of the bonds, so a formally empty shell has one too.", "Energies are from the Fermi level, and states are counted down to −12 eV, or −17 for Bi 6s, Bi 6p and S 3p. A shell may have gaps between its marks, so its centre is a mean and needn't be a level. Weight in a distant band can pull a mark far out, and the centre too.", "Densities of states are of both spins, and are converged to about 5%, except beside narrow peaks and in dips. Those at the Fermi level are averaged over about 0.1 eV, so beside a steep edge they take in its tail.", "The rest of the states lies in shells that aren't named, such as most elements' outer s, or in no orbital, as between the atoms. Most metals' empty p shells aren't projected on, so their neighbours' counts and shares take in part of that weight.", "These states are calculated without spin–orbit coupling, which would split Bi 6p."], "values": {"filled_shells": {"Ag 4d": {"electrons_per_atom": 9.9, "centre_eV": -4.31, "lower_mark_eV": -5.4, "upper_mark_eV": -2.7}, "Bi 6s": {"electrons_per_atom": 1.9, "centre_eV": -11.57, "lower_mark_eV": -15.2, "upper_mark_eV": -4.8}, "Bi 6p": {"electrons_per_atom": 2.2, "centre_eV": null, "lower_mark_eV": null, "upper_mark_eV": -2.5}, "S 3p": {"electrons_per_atom": 4.7, "centre_eV": -4.06, "lower_mark_eV": -6.8, "upper_mark_eV": -2.1}}, "states_at_the_fermi_level_per_eV_per_atom": 0.14, "mean_states_per_eV_per_atom_in_ranges_from_the_fermi_level": {"−1.5 to 0 eV": 0.075, "−0.3 to 0 eV": 0.1, "0 to 0.3 eV": 0.2, "0 to 1.5 eV": 0.48}, "shares_at_the_fermi_level_percent": {"Bi 6p": 63, "S 3p": 17, "Bi 6s": 1, "Ag 4d": 1, "the rest": 17}, "states_at_the_fermi_level_per_eV_per_atom_of_its_element": {"Ag 4d": 0.01, "Bi 6s": 0.005, "Bi 6p": 0.27, "S 3p": 0.045}}, "structure": {"cell": {"a": 13.013, "b": 4.14, "c": 21.453, "beta": 93.75}, "sites": [["Ag", "2a", 0, 0, 0], ["Ag", "4i", 0.4131, 0, 0.6261], ["Bi", "4i", 0.0321, 0, 0.2146], ["Bi", "4i", 0.1386, 0, 0.5405], ["Bi", "4i", 0.2549, 0, 0.9175], ["Bi", "4i", 0.3104, 0, 0.2961], ["S", "2d", 0, 0.5, 0.5], ["S", "4i", 0.0535, 0, 0.6564], ["S", "4i", 0.103, 0, 0.1036], ["S", "4i", 0.2219, 0, 0.4222], ["S", "4i", 0.3291, 0, 0.7374], ["S", "4i", 0.357, 0, 0.0262], ["S", "4i", 0.3933, 0, 0.1859]], "relaxed_in": "r²SCAN+rVV10", "starting_structure": "a calculated one from the Materials Project"}, "ground_state": {"method": "r²SCAN+rVV10", "program": "our DFT code", "energy_above_hull_meV_per_atom": 38, "magnetic_order": "none"}, "notes_on_the_results": {"notes": ["Part of Bi 6p lies far down, among the s bands, which pull its lower mark down to −13.5 eV, and can pull its centre too, which comes out at −5.74 eV, so neither is given as a value.", "Within 1.5 eV of the Fermi level the density of states, per eV and atom and averaged over about 0.1 eV, is highest (0.64) at +1.45 eV. Unaveraged, it is under 0.002, as in a gap or a very light band, from about −1.12 to −0.62 eV.", "The remaining notes are on the crystal's structure and ground state.", "The ground state's Fermi level lies about 0.6 eV above a gap of about 0.5 eV, with 1 electron between them for every 24 atoms."]}, "run_times": {"this_property": ["Our DFT code, r²SCAN+rVV10 single point with density of states (24 atoms, 243 k-points, 867-point k-mesh for the density of states): 4.2 min on 16 vCPUs (Intel Xeon)."]}}